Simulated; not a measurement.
{"formula": "TiBe12", "space_group": "I4/mmm", "property": "relaxed structure and ground state", "method": {"name": "LAK", "program": "VASP 6.6.1", "in_general": "The crystal is relaxed with density functional theory in VASP, a plane-wave PAW code, using LAK, a meta-GGA functional, with spin. DFT starts from a learned potential's guess (PET-MAD or PET-OMat) where that lies near the starting structure, and from the starting structure too where the guess goes far. A few collinear magnetic orders are tried wherever a moment survives, and the relaxation keeps the starting symmetry unless such an order lowers it. All this is at 0 K, for perfectly ordered crystals, without zero-point energy, spin–orbit coupling, a Hubbard U or long-range dispersion forces. VASP gives the energies, forces and stresses, and our own optimiser moves the atoms and the cell, with the stress corrected for the finite cutoff."}, "structure": {"cell": {"a": 7.333, "c": 4.167}, "sites": [["Ti", "2a", 0, 0, 0], ["Be", "8f", 0.25, 0.25, 0.25], ["Be", "8i", 0.3514, 0, 0], ["Be", "8j", 0.2828, 0.5, 0]], "relaxed_in": "LAK", "starting_structure": "a calculated one from the Materials Project", "before_relaxation": {"space_group": "I4/mmm", "cell": {"a": 7.325, "c": 4.164}, "sites": [["Ti", "2a", 0, 0, 0], ["Be", "8f", 0.25, 0.25, 0.25], ["Be", "8i", 0.3508, 0, 0], ["Be", "8j", 0.2829, 0.5, 0]]}}, "values": {"volume_Å3_per_atom": 8.62, "density_g_per_cm3": 2.31, "formation_energy_eV_per_atom": -0.149, "band_gap_eV": 0.0, "magnetic_order": "none"}, "notes_on_the_results": {"notes": ["Relaxed TiBe₁₂: space group I4/mmm, 13 atoms in the primitive cell, 8.62 Å³ per atom, 2.31 g/cm³", "Neighbours: Ti has 20 Be (4 at 2.58, 8 at 2.62 and 8 at 2.79 Å). Be1 has 10 Be (2 at 2.08, 4 at 2.12 and 4 at 2.24 Å) and 2 Ti at 2.79 Å [icosahedron]. Be2 has 13 Be at 2.18 to 2.59 Å and 1 Ti at 2.58 Å. Be3 has 10 Be at 2.12 to 2.34 Å and 2 Ti at 2.62 Å [distorted icosahedron].", "Formation energy: −0.149 eV per atom, from ω-Ti (space group P6/mmm, ferrimagnetic in LAK, unlike the real metal; LAK puts this form 16 meV per atom lower than hcp Ti) and hcp Be (space group P6_3/mmc).", "Magnetism: no moments survive from a start with parallel spins.", "Band gap (LAK): none, so it is a metal. The density of states at the Fermi level, averaged over about 0.1 eV, is 0.21 per eV per atom."]}, "run_times": {"this_calculation": ["VASP, LAK single point, 2 runs (13 atoms): 68 s (45 k-points, spin-polarised, light settings) and 2.2 min (384 k-points) on 4 vCPUs (Intel Xeon).", "The learned potential PET-OMat, finite-difference Hessian to precondition DFT's relaxation, 2 runs (13 atoms): 8 to 12 s each on 4 vCPUs (AMD EPYC).", "VASP, LAK relaxation (13 atoms, 160 k-points, 4 steps): 4.1 min on 4 vCPUs (Intel Xeon).", "VASP, LAK relaxation (13 atoms, 384 k-points, 3 steps): 1.9 min on 16 vCPUs (AMD EPYC).", "VASP, LAK single point with band energies (13 atoms, 384 k-points, bands at 129 k-points): 3.9 min on 4 vCPUs (Intel Xeon).", "Together these used 78 vCPU-minutes."]}}